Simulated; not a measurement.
{"material": "Au(111) on B-ended TiB₂(0001) (aluminium diboride structure)", "family": "metal films on borides", "design": {"metal": "Au(111)", "substrate": "TiB2(0001):B"}, "interface": "Au(111) on B-ended TiB₂(0001) (aluminium diboride structure)", "metal_structure": "fcc", "model": "A clean film on a clean face, at 0 K. It is strained to a common cell with at least six of its atoms to a layer, and never to a smaller one or a multiple of that, even where the two lattices match, so it usually meets the face at many different sites. The work of adhesion is the work to part them, or twice the metal's surface energy if that is less. The contact angle follows from it by the Young–Dupré equation.", "method": "r²SCAN+rVV10 with PAW at 450 eV, in the DFT code. The learned potential PET-MAD searched for the face's reconstruction and the film's placing, and DFT relaxed the lowest that it found, with the ceramic's lower half held and the film's outer layers rigid. There is no dipole correction. The metal's surface energy is for the film's own strain, by r²SCAN+rVV10, with its own PAW datasets and a smooth cutoff centred on 420 eV. The crystal was strained in the plane as the film is, and its planes' spacing was relaxed. A slab of eight such planes, with one cell in the plane and so no room to reconstruct, was relaxed, and counted from that crystal. With no strain that method gives 1.21 J/m², against 1.22 at 450 eV in the DFT code. Each material's crystal, the ceramic's surface energy and an insulator's band edges were calculated once beforehand, and aren't among this design's timed runs. The crystals and edges are from the DFT code, and a surface energy whose method isn't given above is from the DFT code.", "check_against_measurements": {"summary": "The work of adhesion was compared with published wetting, mostly read at second hand (Samsonov 1973, Passerone 2006 and 2007, and others). Nearly all is of liquid drops, whose works were divided by 0.78, the median ratio of the liquids' measured tensions to the calculated surface energies. On 18 pairs, changes were 1.21 J/m² off, against 1.36 for predicting none. All 18 were calculated to wet fully, though 13 were measured at over 90°, perhaps on oxidised faces. Each value is then twice the metal's surface energy, whatever the substrate. With one disputed pair, Cu on TiB₂, the method is no better than predicting no change. The height is unchecked. Those pairs are all on TiB₂, ZrB₂ and HfB₂, so the other borides are unchecked, as are films of Sb, Bi and compounds.", "properties": {"work of adhesion": {"bar": "missed, with an error in a change of 1.21 J/m² where at most 0.45 was allowed, and 55% of signs right where 80% were needed", "least_change_taken_as_resolved": "1.3 J/m²"}}}, "caution": "Some of these results are doubtful; see the notes after them.", "work_of_adhesion_J_per_m2": 2.83, "work_to_part_J_per_m2": 3.0, "work_to_part_before_sides_relax_J_per_m2": 3.09, "work_to_part_by_PET_MAD_J_per_m2": 1.99, "given_back_as_sides_relax_J_per_m2": {"film": 0.03, "ceramic": 0.06}, "contact_angle_degrees": 0, "metal_surface_energy_J_per_m2": 1.41, "ceramic_surface_energy_mean_of_both_faces_J_per_m2": 4.68, "first_layer_above_highest_ceramic_atom_angstrom": 2.09, "first_layer_to_nearest_ceramic_atom": {"Au–Ti": {"least_angstrom": 3.7, "mean_angstrom": 3.87, "film_atoms": 7, "film_atoms_near_the_least": 7, "near_means_within_angstrom": 0.35}, "Au–B": {"least_angstrom": 2.24, "mean_angstrom": 2.28, "film_atoms": 7, "film_atoms_near_the_least": 7, "near_means_within_angstrom": 0.35}}, "in_the_top_angstrom_of_a_cell_of_the_bare_face": "2 B", "area_angstrom2": 55.4, "film_principal_strains": [0.0425, 0.0425], "angle_as_laid_between_film_shortest_in_plane_bond_and_face_shortest_repeat_degrees": 21.8, "k_mesh": [4, 4, 1], "structure_relaxed_by_PET_MAD": {"cell_angstrom": [[-7.556, 2.618, 0.0], [1.511, -7.853, 0.0], [0.0, 0.0, 28.05]], "elements": ["Ti", "Ti", "Ti", "Ti", "Ti", "Ti", "Ti", "B", "B", "B", "B", "B", "B", "B", "B", "B", "B", "B", "B", "B", "B", "Ti", "Ti", "Ti", "Ti", "Ti", "Ti", "Ti", "B", "B", "B", "B", "B", "B", "B", "B", "B", "B", "B", "B", "B", "B", "Ti", "Ti", "Ti", "Ti", "Ti", "Ti", "Ti", "B", "B", "B", "B", "B", "B", "B", "B", "B", "B", "B", "B", "B", "B", "Au", "Au", "Au", "Au", "Au", "Au", "Au", "Au", "Au", "Au", "Au", "Au", "Au", "Au", "Au", "Au", "Au", "Au", "Au", "Au", "Au", "Au", "Au", "Au", "Au", "Au", "Au", "Au"], "positions_angstrom": [[-3.022, -5.235, 5.5], [-4.534, -2.617, 5.5], [-6.045, 0.0, 5.5], [0.0, -5.235, 5.5], [-1.511, -2.617, 5.5], [-3.022, 0.0, 5.5], [-6.045, -5.235, 5.5], [-3.022, -3.49, 7.03], [-4.534, -0.872, 7.03], [-6.045, 1.745, 7.03], [0.0, -3.49, 7.03], [-1.511, -0.872, 7.03], [-1.511, -6.108, 7.03], [-6.045, -3.49, 7.03], [-1.511, -4.363, 7.03], [-3.022, -1.745, 7.03], [-4.534, 0.873, 7.03], [-6.045, -1.745, 7.03], [0.0, -1.745, 7.03], [0.0, -6.98, 7.03], [-4.534, -4.363, 7.03], [-3.022, -5.235, 8.648], [-4.534, -2.618, 8.648], [-6.045, -0.0, 8.648], [-0.0, -5.235, 8.648], [-1.511, -2.618, 8.648], [-3.022, -0.0, 8.648], [0.0, 0.0, 8.648], [-3.021, -3.488, 10.261], [-4.53, -0.873, 10.263], [-6.045, 1.744, 10.257], [-0.0, -3.49, 10.264], [-1.511, -0.875, 10.27], [-1.509, -6.111, 10.26], [-6.043, -3.492, 10.261], [-1.51, -4.36, 10.259], [-3.02, -1.744, 10.268], [-4.53, 0.871, 10.262], [-6.043, -1.745, 10.255], [-0.001, -1.746, 10.262], [0.001, -6.983, 10.261], [-4.534, -4.362, 10.259], [-3.02, -5.233, 11.867], [-4.541, -2.61, 11.888], [-6.042, -0.003, 11.88], [0.004, -5.238, 11.871], [-1.52, -2.627, 11.912], [-3.01, 0.009, 11.913], [0.008, -0.009, 11.89], [-3.032, -3.504, 13.431], [-4.538, -0.875, 13.439], [-6.035, 1.743, 13.399], [0.012, -3.501, 13.476], [-1.499, -0.876, 13.476], [-1.508, -6.093, 13.438], [-6.048, -3.494, 13.456], [-1.512, -4.378, 13.432], [-3.032, -1.753, 13.458], [-4.539, 0.881, 13.46], [-6.047, -1.747, 13.404], [0.014, -1.749, 13.421], [0.01, -6.972, 13.43], [-4.527, -4.365, 13.439], [-4.01, -6.529, 15.586], [-3.874, -3.686, 15.579], [0.808, -6.855, 15.592], [-3.544, -0.848, 15.556], [-6.426, -1.421, 15.617], [-1.49, -5.195, 15.604], [-0.807, -1.836, 15.55], [-2.546, -6.679, 17.898], [-2.157, -3.598, 17.86], [-4.98, -4.812, 17.878], [-1.773, -0.622, 17.858], [-4.591, -1.857, 17.912], [0.18, -5.478, 17.953], [-6.914, 0.124, 17.915], [-0.881, -6.895, 20.183], [-0.449, -3.904, 20.183], [-3.256, -5.025, 20.183], [-0.017, -0.912, 20.183], [-2.824, -2.034, 20.183], [-5.631, -3.156, 20.183], [-5.199, -0.164, 20.183], [-4.335, -6.396, 22.55], [-3.903, -3.405, 22.55], [0.846, -7.144, 22.55], [-3.472, -0.413, 22.55], [-6.278, -1.535, 22.55], [-1.529, -5.275, 22.55], [-1.097, -2.283, 22.55]]}, "structure_relaxed_by_DFT": {"cell_angstrom": [[-7.556, 2.618, 0.0], [1.511, -7.853, 0.0], [0.0, 0.0, 28.05]], "elements": ["Ti", "Ti", "Ti", "Ti", "Ti", "Ti", "Ti", "B", "B", "B", "B", "B", "B", "B", "B", "B", "B", "B", "B", "B", "B", "Ti", "Ti", "Ti", "Ti", "Ti", "Ti", "Ti", "B", "B", "B", "B", "B", "B", "B", "B", "B", "B", "B", "B", "B", "B", "Ti", "Ti", "Ti", "Ti", "Ti", "Ti", "Ti", "B", "B", "B", "B", "B", "B", "B", "B", "B", "B", "B", "B", "B", "B", "Au", "Au", "Au", "Au", "Au", "Au", "Au", "Au", "Au", "Au", "Au", "Au", "Au", "Au", "Au", "Au", "Au", "Au", "Au", "Au", "Au", "Au", "Au", "Au", "Au", "Au", "Au", "Au"], "positions_angstrom": [[-3.022, -5.235, 5.5], [-4.534, -2.617, 5.5], [-6.045, 0.0, 5.5], [0.0, -5.235, 5.5], [-1.511, -2.617, 5.5], [-3.022, 0.0, 5.5], [-6.045, -5.235, 5.5], [-3.022, -3.49, 7.03], [-4.534, -0.872, 7.03], [-6.045, 1.745, 7.03], [0.0, -3.49, 7.03], [-1.511, -0.872, 7.03], [-1.511, -6.108, 7.03], [-6.045, -3.49, 7.03], [-1.511, -4.363, 7.03], [-3.022, -1.745, 7.03], [-4.534, 0.873, 7.03], [-6.045, -1.745, 7.03], [0.0, -1.745, 7.03], [0.0, -6.98, 7.03], [-4.534, -4.363, 7.03], [-3.022, -5.235, 8.648], [-4.534, -2.618, 8.648], [-6.045, 0.0, 8.648], [0.0, -5.235, 8.648], [-1.511, -2.618, 8.648], [-3.022, 0.0, 8.648], [0.0, 0.0, 8.648], [-3.024, -3.487, 10.251], [-4.533, -0.871, 10.254], [-6.047, 1.745, 10.248], [-0.002, -3.49, 10.254], [-1.513, -0.873, 10.256], [-1.511, -6.108, 10.251], [-6.046, -3.49, 10.252], [-1.513, -4.362, 10.251], [-3.023, -1.743, 10.254], [-4.533, 0.872, 10.252], [-6.045, -1.744, 10.248], [-0.002, -1.746, 10.253], [-0.0, -6.982, 10.252], [-4.535, -4.362, 10.251], [-3.025, -5.231, 11.846], [-4.538, -2.61, 11.859], [-6.045, -0.001, 11.854], [-0.002, -5.237, 11.851], [-1.522, -2.62, 11.877], [-3.016, 0.006, 11.878], [0.001, -0.008, 11.864], [-3.034, -3.494, 13.402], [-4.542, -0.87, 13.415], [-6.042, 1.749, 13.376], [0.012, -3.495, 13.441], [-1.504, -0.875, 13.439], [-1.516, -6.093, 13.411], [-6.054, -3.492, 13.425], [-1.513, -4.373, 13.413], [-3.034, -1.744, 13.43], [-4.55, 0.884, 13.432], [-6.049, -1.747, 13.38], [0.009, -1.746, 13.405], [0.004, -6.976, 13.408], [-4.529, -4.358, 13.411], [-4.118, -6.479, 15.553], [-3.9, -3.569, 15.52], [0.8, -7.008, 15.534], [-3.495, -0.679, 15.486], [-6.337, -1.51, 15.584], [-1.504, -5.213, 15.544], [-0.887, -2.053, 15.488], [-2.529, -6.681, 17.781], [-2.128, -3.582, 17.741], [-4.974, -4.83, 17.768], [-1.752, -0.638, 17.754], [-4.562, -1.876, 17.792], [0.185, -5.5, 17.833], [-6.877, 0.104, 17.814], [-0.864, -6.894, 20.013], [-0.432, -3.903, 20.013], [-3.238, -5.025, 20.013], [0.0, -0.911, 20.013], [-2.807, -2.033, 20.013], [-5.613, -3.155, 20.013], [-5.182, -0.163, 20.013], [-4.318, -6.396, 22.38], [-3.886, -3.404, 22.38], [0.864, -7.144, 22.38], [-3.454, -0.413, 22.38], [-6.261, -1.534, 22.38], [-1.511, -5.274, 22.38], [-1.08, -2.282, 22.38]]}, "work_of_adhesion_is_capped": "The calculated work to part is larger than the metal's own work of cohesion, so the work of adhesion is the latter. The work to part is the interface's, and a margin of under about 0.1 J/m² doesn't settle which would break first.", "notes_on_the_results": {"warnings": ["To fit the cell, the film's area is enlarged by over 5%. The metal's surface energy is that strained film's. The comparison with measurements used unstrained ones, so it doesn't test this one.", "The work to part, the contact angle and any cap on the work of adhesion are the strained film's too. A thick film or a drop would shed the strain, and its values would need a less strained cell."]}, "run_times": ["search of a film's placings with PET-MAD (91 atoms): 58 s on 16 vCPUs (AMD EPYC).", "r²SCAN+rVV10 relaxation of a slab, 5 runs (28 to 91 atoms): 81 to 289 s each on 16 vCPUs (AMD EPYC, Intel Xeon).", "r²SCAN+rVV10 relaxation of a metal's crystal and slab, 2 runs (8 atoms): 27 to 89 s each on 16 vCPUs (Intel Xeon)."]}